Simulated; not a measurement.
{"film": "amorphous In–Zn oxide (In:Zn = 2:1)", "defect": "one added H", "method": "Plane-wave PAW DFT in VASP 6.6.1, with the potentials In_d, Ga_d_GW, Zn, O and H, at 450 eV, in a periodic amorphous cell of about 72 metal atoms, made self-consistent at the one k-point (¼, ¼, ¼). Each run begins with a rough one in PBEsol, which in a charged cell gives a BRMIX warning, as it starts from neutral atoms. Every run is a single point at a structure that r²SCAN relaxed in our DFT code, in a cell that a learned potential had quenched. A defect's structure is a minimum from a search about one site. It needn't be the lowest there, nor its charge the stable one. The cell has one defect for about 100 O, and a uniform background cancels any charge. Its O are matched to the perfect film's by the least movement, which also names any vacant site, and a distance from the defect is from the nearest of that site and its H. r²SCAN and LAK are meta-GGAs, and HSE06 is a screened hybrid. A quadrupole coupling, as NMR sees it, is C_Q = eQV_zz/h, where V_zz is the largest principal value in size of the electric field gradient at the nucleus, with the atoms at rest and no spin. η is that tensor's asymmetry, from 0 to 1, and near 1 the sign of C_Q means little. Q is 2.85783 for ²H, −25.58 for ¹⁷O, 772 for ¹¹⁵In, 107 for ⁷¹Ga and 122 for ⁶⁷Zn, in mb (Pyykkö, Mol. Phys. 116, 1328, 2018), the last good to 8%. The cores are frozen, so their polarisation is left out. The atoms described are any H, any hydroxyl's O, the nearest metal to any H on metal and, where electrons are trapped, the nearby metal or pair of metals whose spheres gain most s electrons in r²SCAN. Beside an H, those must also match the metals that hold the electrons in our DFT code. If that leaves no O or no metal, the most changed one is added, which is that within 4 Å whose 1s level the defect moves most, up or down. In, Ga and Zn count as bonded to O within 2.65, 2.35 and 2.5 Å, and to H within 2.45, 2.2 and 2.25, and H to O within 1.3.", "film's_making": "The film is modelled by 8 cubic, periodic and stoichiometric cells of 168 atoms, with no surface and no hydrogen of their own. A learned potential cooled each from a melt, at 30 K/ps from 1,900 to 700 K, at no pressure. Most compositions were cooled more slowly, but those like this one then tend to crystallise. r²SCAN relaxed the cells to zero pressure, though a cube keeps a shear stress of about 1 GPa, and aged them: it put a vacancy (neutral, and +2) or a proton at each O, or a hydride beside each metal atom, relaxed, undid that and relaxed again, and kept any form that was over 0.04 eV lower with no O–O or metal–metal bond. A wider search can still find lower ones. A sputtered or ALD film isn't made so, and its structure may differ.", "known_errors": "Against PySCF's r²SCAN with all electrons in 11 small molecules, the gradients at In, Ga and Zn were on average 10 to 12% too small with the usual potentials, and 2 to 4% with semicore ones, which free the next s and p shells. With either they were about 4% too small at O, and 3% too large at H. In four cells of amorphous InGaZnO₄, semicore potentials raised In's by 10%, Ga's by 9% and Zn's by 4%. No value here is corrected for that. In five defects' cells with the usual potentials, a cutoff of 600 eV or four k-points moved an element's in r²SCAN by under 1% on average. No larger cell was tried, and no second code has repeated a film.", "lab_check": "Against seven measured couplings of Zn, Ga and O in crystalline oxides and hydroxides, r²SCAN's median miss was 20%, which misses our bar of 15%, LAK's 20% and HSE06's 18%. r²SCAN's were 20 to 26% too small at three Ga, 43% at the one Zn, and up to 17% too large at three O. With semicore potentials, which we tried afterwards, its median miss was 18%. We found none at In or H, or in a film.", "series": "Quadrupole couplings: added H atoms in amorphous In–Zn oxide (In:Zn = 2:1)", "cell": {"name": "cell 4, site 95", "atoms_with_no_defect": "In48 Zn24 O96", "side_Å": 13.02, "film's_density_g/cm³": 6.48}, "charge": "+1", "hydrogen_is": "a hydroxyl", "atoms_within_4_Å_of_the_defect_or_described_below,_by_their_numbers_in_this_cell,_xyz_in_Å": "H 168: 0.00 0.00 0.00; O 155: -0.07 -0.94 0.23; O 95: -1.09 1.38 1.65; In 26: -0.73 -0.51 2.39; In 15: -0.83 -1.81 -1.66; O 87: 2.70 -0.11 -0.28; In 42: 1.96 -1.71 1.18; O 137: -1.83 0.26 -2.25; O 89: 1.59 0.90 2.49; O 130: 0.95 2.41 -2.05; O 161: 1.19 -2.24 -2.15; In 41: 2.43 0.93 -2.12; In 14: 0.55 2.70 2.13; O 78: 0.68 -2.06 2.79; O 167: -2.90 -2.00 -1.08; In 34: 3.30 1.28 1.15; O 159: -2.05 -2.23 2.29; O 162: 2.09 3.13 0.65; O 105: 1.34 0.06 -3.68; In 10: -2.12 2.37 -2.30; In 45: -2.45 2.88 1.08; O 128: 0.96 -3.81 0.71", "nuclei": [{"nucleus": "²H of atom 168", "is": "a hydroxyl's H", "neighbours_(and_how_many_O_each_metal_has)": "nearest O at 0.970 and 2.41 Å; its O has In at 2.21 Å (6 O), In at 2.30 Å (5 O), In at 2.37 Å (6 O)", "C_Q_MHz": {"r²SCAN": 0.291, "LAK": 0.291, "HSE06": 0.293}, "η": {"r²SCAN": 0.06, "LAK": 0.07, "HSE06": 0.06}}, {"nucleus": "¹⁷O of atom 155", "is": "a hydroxyl's O", "neighbours_(and_how_many_O_each_metal_has)": "In at 2.21 Å (6 O), In at 2.30 Å (5 O), In at 2.37 Å (6 O); H at 0.970 Å", "from_the_defect_Å": 0.97, "in_the_perfect_film": "In at 2.08 Å (6 O), In at 2.12 Å (5 O), In at 2.14 Å (5 O)", "moved_from_there_Å": 0.23, "in_the_perfect_film_in_r²SCAN": {"C_Q_MHz": 5.46, "η": 0.7}, "C_Q_MHz": {"r²SCAN": -6.05, "LAK": -6.38, "HSE06": -5.99}, "η": {"r²SCAN": 0.77, "LAK": 0.68, "HSE06": 0.81}}, {"nucleus": "¹¹⁵In of atom 26", "is": "the most changed metal within 4 Å", "neighbours": "O at 2.06, 2.07, 2.13, 2.17 and 2.30 Å; nearest metal In at 3.19 Å", "from_the_defect_Å": 2.55, "in_the_perfect_film": "O at 2.06, 2.08, 2.12, 2.20 and 2.24 Å; nearest metal In at 3.01 Å", "moved_from_there_Å": 0.17, "in_the_perfect_film_in_r²SCAN": {"C_Q_MHz": 346, "η": 0.3}, "C_Q_MHz": {"r²SCAN": 285, "LAK": 282, "HSE06": 299}, "η": {"r²SCAN": 0.66, "LAK": 0.66, "HSE06": 0.68}}], "other_atoms_within_4_Å": {"columns": "the atom (and its neighbours), its distance from the defect in Å, C_Q in MHz in the perfect film in r²SCAN, the same here in r²SCAN, LAK and HSE06, and η here in r²SCAN", "rows": ["O 95 (In3) 2.41 5.08 4.56 4.12 4.89 0.95", "In 15 (6 O) 2.59 235 -214 -213 -229 0.67", "O 87 (In4) 2.72 3.49 3.20 2.93 3.38 0.69", "In 42 (6 O, was 5 O) 2.85 233 -264 -262 -279 0.65", "O 137 (In3Zn) 2.91 4.32 3.11 2.84 3.33 0.58", "O 89 (In3) 3.09 -1.73 -1.92 -1.71 -2.09 0.95", "O 130 (In3) 3.30 4.46 4.20 3.89 4.44 0.50", "O 161 (In2Zn) 3.32 3.42 3.79 3.57 3.98 0.31", "In 41 (5 O) 3.36 146 -141 -138 -149 0.91", "In 14 (6 O) 3.48 172 151 149 159 0.51", "O 78 (In3) 3.54 -3.83 -2.91 -2.79 -3.04 0.88", "O 167 (In3Zn) 3.69 1.67 -1.52 -1.39 -1.63 0.26", "In 34 (6 O) 3.72 -273 -276 -275 -292 0.91", "O 159 (In4) 3.80 0.51 -0.56 -0.58 -0.52 0.36", "O 162 (In4) 3.82 -1.93 -1.92 -1.80 -2.04 0.41", "O 105 (In3) 3.92 4.49 4.27 4.03 4.49 0.36", "In 10 (5 O) 3.92 -196 249 244 265 0.33", "In 45 (5 O) 3.94 -144 -156 -153 -165 0.36", "O 128 (In2Zn2, was InZn3) 3.99 3.30 1.98 1.90 1.99 0.85"]}, "run_times": ["r²SCAN ground state, with core levels and field gradients, in VASP, 2 runs (168 to 169 atoms): 496 to 707 s each on 16 vCPUs (AMD EPYC, Intel Xeon).", "LAK ground state, with core levels and field gradients, in VASP (169 atoms): 925 s on 16 vCPUs (AMD EPYC).", "HSE06 ground state, with core levels and field gradients, in VASP (169 atoms): 2,883 s on 16 vCPUs (AMD EPYC)."]}